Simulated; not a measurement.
{"formula": "CuGaCOCl4", "space_group": "P-1", "property": "Seebeck coefficient against doping and temperature", "of": {"carriers": "electrons"}, "method": {"name": "Boltzmann equation at a constant relaxation time, on r²SCAN's bands with spin–orbit coupling and without rVV10", "program": "The DFT code and BoltzTraP2 26.3.1", "known_error": "In our only tests with gaps over 1 eV in r²SCAN, on three oxides and TiCoSb, whose gaps reach 2.2 eV, it fell short of all 14 measured coefficients, typically by a third."}, "notes": ["BoltzTraP2 interpolated the bands from 178 k-points that symmetry leaves distinct, and misses further points near the edges by about 1 meV.", "Each mass is that of one parabolic band with as many electrons and the same conductivity or Seebeck coefficient.", "The values without an axis are for grains of all orientations side by side. In so low a symmetry the axes are the conductivity's principal ones, which are found anew at each doping and temperature.", "While one sign of carrier conducts, the coefficient depends on how the relaxation time changes with energy, and not on its length. The second set of values has scattering in proportion to the density of states, which in doped crystals missed measurements by more, nearly always falling short, and sometimes had the wrong sign.", "The highest power factor is sought among the dopings of 10¹⁷ to 10²¹ per cm³ that give the coefficient the carriers' own sign, and leave the Fermi level within 0.5 eV of the gap.", "Doping only moves the Fermi level in the static crystal's bands, which is crude at 10²¹ per cm³. Phonon drag and polarons are left out, and whether the crystal can be so doped or so heated isn't calculated.", "The remaining notes are on the crystal's structure and ground state.", "r²SCAN binds monovalent Cu in halides too weakly against divalent Cu and the metal, by 0.3 to 0.5 eV for each Cu atom in our tests against measurement. So it makes the real CuCl, CuBr and CuI unstable, and halides with less Cu too stable.", "r²SCAN+rVV10 puts Cu's and Ag's filled d levels too high, so such a compound's gap is typically 1 to 2 eV too narrow, and can close."], "caution": "The crystal's structure or ground state is in some doubt; see the notes after the results.", "structure": {"cell": {"a": 6.909, "b": 6.66, "c": 8.466, "alpha": 69.74, "beta": 84.82, "gamma": 86.34}, "sites": [["Cu", "2i", 0.2426, 0.0258, 0.2264], ["Ga", "2i", 0.2497, 0.2183, 0.761], ["C", "2i", 0.2639, 0.2937, 0.2271], ["O", "2i", 0.2852, 0.4559, 0.237], ["Cl", "2i", 0.017, 0.1828, 0.6112], ["Cl", "2i", 0.2118, 0.5053, 0.8215], ["Cl", "2i", 0.2561, 0.9245, 0.9883], ["Cl", "2i", 0.4794, 0.7903, 0.3949]], "relaxed_in": "r²SCAN+rVV10", "starting_structure": "a calculated one from the Materials Cloud three-dimensional crystals database, as copied in the data set Massive Atomic Diversity"}, "values": {"net_doping_per_cm3": [1e+18, 1e+19, 1e+20, 1e+21], "seebeck_coefficient_microvolt_per_K": {"300 K": [-656, -458, -262, -82], "600 K": [-721, -523, -325, -130], "900 K": [-757, -558, -360, -163]}, "seebeck_coefficient_with_scattering_by_density_of_states_microvolt_per_K": {"300 K": [-602, -404, -215, -58], "600 K": [-684, -486, -289, -98], "900 K": [-725, -526, -328, -131]}, "seebeck_coefficient_by_axis_microvolt_per_K": {"best conducting": {"300 K": [-659, -461, -266, -86], "600 K": [-723, -525, -327, -130], "900 K": [-756, -558, -360, -161]}, "second": {"300 K": [-646, -447, -250, -62], "600 K": [-707, -509, -311, -118], "900 K": [-748, -549, -351, -156]}, "third": {"300 K": [-668, -470, -277, -117], "600 K": [-754, -556, -358, -166], "900 K": [-789, -591, -393, -195]}}, "conductivity_over_relaxation_time_1e18_per_ohm_m_s": {"300 K": [0.014, 0.14, 1.4, 11], "600 K": [0.011, 0.11, 1.0, 8.7], "900 K": [0.0076, 0.076, 0.74, 6.4]}, "conductivity_over_relaxation_time_by_axis_1e18_per_ohm_m_s": {"best conducting": {"300 K": [0.027, 0.27, 2.7, 23], "600 K": [0.021, 0.21, 2.1, 18], "900 K": [0.015, 0.15, 1.5, 13]}, "second": {"300 K": [0.013, 0.13, 1.3, 8.8], "600 K": [0.0086, 0.086, 0.84, 6.5], "900 K": [0.0058, 0.058, 0.57, 4.7]}, "third": {"300 K": [0.0024, 0.024, 0.24, 2.3], "600 K": [0.0022, 0.022, 0.22, 2.1], "900 K": [0.0018, 0.018, 0.18, 1.7]}}, "fermi_level_above_the_conduction_band_bottom_eV": {"300 K": [-0.13, -0.08, -0.01, 0.08], "600 K": [-0.33, -0.21, -0.09, 0.06], "900 K": [-0.55, -0.37, -0.19, 0.01]}, "conductivity_mass_in_electron_masses": {"300 K": [2.0, 2.0, 2.0, 2.5], "600 K": [2.7, 2.7, 2.7, 3.2], "900 K": [3.7, 3.7, 3.8, 4.4]}, "seebeck_mass_in_electron_masses": {"300 K": [3.5, 3.5, 3.5, 2.9], "600 K": [2.9, 2.9, 2.9, 2.5], "900 K": [2.6, 2.6, 2.5, 2.3]}, "highest_power_factor_over_relaxation_time_1e10_W_per_m_K2_s": {"300 K": 12, "600 K": 17, "900 K": 18}, "doping_at_that_power_factor_per_cm3": {"300 K": 3e+20, "600 K": 5e+20, "900 K": 7e+20}, "seebeck_coefficient_at_that_power_factor_microvolt_per_K": {"300 K": -171, "600 K": -184, "900 K": -192}, "gap_of_these_bands_eV": 3.75}, "ground_state": {"method": "r²SCAN+rVV10", "program": "dft", "energy_above_hull_meV_per_atom": 75, "magnetic_order": "none"}, "notes_on_the_results": {"notes": ["The bands have a gap of 3.75 eV, against a gap of 3.76 eV without spin–orbit coupling.", "Within 0.3 eV of their bottom, the conduction bands have minima at Γ (one valley), at the zone-boundary point k = (0, 0.5, 0) (one valley, 0.10 eV higher) and at a point near k = (0.07, −0.2, 0.25) (2 valleys, 0.28 eV higher). Here k is in the reciprocal axes of the conventional cell. Valleys with a barrier of under 15 meV between them count as one.", "The remaining notes are on the crystal's structure and ground state.", "The crystal's relaxation moved far from the starting structure."]}, "run_times": {"this_property": ["r²SCAN single point (16 atoms, 32 k-points): 17 s on 4 vCPUs (AMD EPYC).", "r²SCAN single point (16 atoms, 120 k-points): 14 s on 16 vCPUs (AMD EPYC).", "r²SCAN single point with band energies, 2 runs (16 atoms, 32 k-points): 11 s (bands at 45 k-points) and 19 s (bands at 105 k-points) on 16 vCPUs (AMD EPYC).", "r²SCAN+SOC single point with band energies, 2 runs (16 atoms, 32 k-points): 30 s (bands at 61 k-points) and 85 s (bands at 157 k-points) on 16 vCPUs (AMD EPYC).", "BoltzTraP2, band interpolation and Boltzmann transport (16 atoms, 16 bands, 178 irreducible k-points): 6 s on 4 vCPUs (AMD EPYC).", "BoltzTraP2, band interpolation and search for valleys (16 atoms, 16 bands, 178 irreducible k-points): 3 s on 4 vCPUs (AMD EPYC).", "Together these used 44 vCPU-minutes."]}}